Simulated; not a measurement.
{"formula": "CsCeSn2Br8", "space_group": "P-1", "property": "refractive index and optical absorption", "method": {"name": "r²SCAN+U by independent particles, moved to HSE06's gap, without excitons, local fields, phonons or spin–orbit coupling", "program": "dft", "known_error": "We have no test on magnets, and in our tests on 54 other crystals with direct gaps over 1.2 eV, it missed the refractive index measured below the gap by 3% on average."}, "notes": ["In a magnet one shift for all transitions is crude, and those within an ion's own shell, which colour many such crystals, are missing. r²SCAN+U misplaces the f levels of Ce, so the transitions from or to them are unreliable.", "Spin–orbit coupling, which is left out, splits a partly filled f shell, and may change the gap and this spectrum markedly.", "The onsets share the error of HSE06's gap. We have no test on such magnets, and in our tests on 44 magnetic insulators of 3d metals HSE06 missed the measured gap by 0.7 eV on average.", "Coordinates of k are in the reciprocal axes of the conventional cell.", "The remaining notes are on the crystal's structure and ground state.", "In our tests on UO₂, CeO₂ and CeF₃, the gap in r²SCAN+U was about 1 to 3 eV too narrow (against the measured gaps in Chen and Kaltsoyannis, J. Phys. Chem. C 126, 11426, 2022; Lukens et al., Chemical Science, 2023; and Itoh et al., Journal of Luminescence, 2009).", "r²SCAN+U can choose the wrong magnetic order, or give one to a crystal that really has none."], "caution": "The crystal's structure or ground state is in some doubt; see the notes after the results.", "values": {"refractive_index_at_long_wavelengths": 1.83, "electronic_permittivity": 3.33, "refractive_index_at_589_nm": 1.87, "refractive_index_at_589_nm_by_polarisation": {"at 44° from a": 1.82, "at 12° from c": 1.88, "at 44° from b": 1.91}, "birefringence_at_long_wavelengths": 0.084, "birefringence_at_589_nm": 0.097, "abbe_number": 26, "onset_of_direct_absorption_at_1_per_μm_eV": 4.46, "onset_above_band_gap_eV": 0.75, "onset_of_direct_absorption_at_10_per_μm_eV": 5.26, "direct_absorption_at_589_nm_per_μm": 0, "efficiency_of_an_ideal_solar_cell_0.5_μm_thick_by_direct_absorption_percent": 0.0}, "structure": {"cell": {"a": 6.687, "b": 7.237, "c": 10.098, "alpha": 82.13, "beta": 86.21, "gamma": 88.5}, "sites": [["Cs", "1a", 0, 0, 0], ["Ce", "1b", 0, 0, 0.5], ["Sn", "2i", 0.4961, 0.4967, 0.2534], ["Br", "2i", 0.2511, 0.3409, 0.4704], ["Br", "2i", 0.2483, 0.8473, 0.2954], ["Br", "2i", 0.2653, 0.8527, 0.7108], ["Br", "2i", 0.2458, 0.4124, 0.0792]], "relaxed_in": "r²SCAN+U (U = 1 eV on Ce)", "starting_structure": "a calculated one from the Alexandria database"}, "ground_state": {"method": "r²SCAN+U", "program": "dft", "energy_above_hull_meV_per_atom": 64, "magnetic_order": "ferromagnetic", "kind_of_order_is_decided_in_this_method": false}, "notes_on_the_results": {"notes": ["Every transition is moved up by 1.78 eV, which makes the least direct gap 3.87 eV, as in HSE06. The band gap in HSE06 is 3.70 eV, and without a phonon or the flip of a spin nothing is absorbed between the two.", "The transition across r²SCAN+U's least direct gap, at the zone-boundary point k = (0.5, 0.5, 0.5), is forbidden or nearly so: its Kane energy 2|p|²/m is under 0.01 eV. The first transition at that point whose mean Kane energy is 1 eV or more lies 1.53 eV higher.", "Direct absorption that is under 1 per μm, but can still matter in a thick piece, begins at the least direct gap of 3.87 eV.", "The polarisations' onsets lie close together: their spread, from where one reaches 1 per μm to where all do, is 0.06 eV.", "Up to 11 eV, the mean ε₂, smoothed by 0.1 eV, has peaks of 0.25 at 4.6 eV, 2.9 at 5.6 eV and 4.8 at 7.0 eV.", "The remaining notes are on the crystal's structure and ground state.", "The magnetic order is undecided, since the lowest states are too close to rank with confidence.", "The magnetic order is in doubt, since the runs that ranked the orders may have filled the orbitals differently."]}, "run_times": {"this_property": ["HSE06 single point with band energies, with its SCF unconverged (12 atoms, 18 k-points, bands at 7 k-points, spin-polarised): 2.1 min on 16 vCPUs (Intel Xeon).", "HSE06 single point with band energies (12 atoms, 18 k-points, bands at 7 k-points, spin-polarised): 10 min on 16 vCPUs (Intel Xeon).", "r²SCAN+U single point with independent-particle optics, 2 runs (12 atoms, 80 k-points, spin-polarised): 92 s (1 k-point for the optics, 39 empty bands) and 17 min (93 empty bands, k·p interpolation between the k-points) on 16 vCPUs (Intel Xeon).", "Together these used 8.2 vCPU-hours."]}}